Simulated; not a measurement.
{"formula": "Cs3Li2I5", "space_group": "Imm2", "property": "spin–orbit splittings at the band edges", "method": {"name": "r²SCAN with spin–orbit coupling", "program": "dft", "known_error": "In our tests on 11 semiconductors with no atom heavier than tellurium, r²SCAN's split-off energies were typically 5% under the measured ones (in Carrier and Wei, arXiv:cond-mat/0403409), while its gaps are usually too narrow, and its spin splittings have had only one test against measurement (Sakano et al., arXiv:1205.3005)."}, "notes": ["The bands, and so the gap, were made self-consistent with spin–orbit coupling, with no atom moved.", "Coordinates of k are in the reciprocal axes of the conventional cell.", "The remaining notes are on the crystal's structure and ground state.", "The gap of a halide in r²SCAN+rVV10 is typically 25 to 35% too narrow, by our tests.", "With spin–orbit coupling a gap in r²SCAN+rVV10 is usually too narrow, so it needn't be nearer the real one than the gap without."], "structure": {"cell": {"a": 4.644, "b": 27.165, "c": 6.468}, "sites": [["Cs", "2a", 0, 0, 0], ["Cs", "4d", 0, 0.1179, 0.4985], ["Li", "4d", 0, 0.2836, 0.4574], ["I", "2b", 0, 0.5, 0.0008], ["I", "4d", 0, 0.2699, 0.0269], ["I", "4d", 0, 0.384, 0.5038]], "relaxed_in": "r²SCAN+rVV10", "starting_structure": "a calculated one from the Open Quantum Materials Database"}, "values": {"r²SCAN_gap_without_the_coupling_eV": 4.5, "r²SCAN_gap_with_the_coupling_eV": 4.29, "valence_top_at": "Γ", "conduction_bottom_at": "zone-boundary point k = (0, 1, 0)", "valence_spin_splitting_meV": 0, "valence_spin_splitting_coefficient_α_eV_Å": "under 0.05", "conduction_spin_splitting_meV": 0, "conduction_spin_splitting_coefficient_α_eV_Å": "under 0.05"}, "ground_state": {"method": "r²SCAN+rVV10", "program": "dft", "energy_above_hull_meV_per_atom": 1, "magnetic_order": "none"}, "notes_on_the_results": {"notes": ["Without the coupling, neither edge is a threefold level that lies clear of the other bands, so no split-off energy is given.", "Spins at the valence edge: the band's two branches lie within 1 meV of each other. Near Γ they have no splitting that is linear in k, or one with a coefficient under 0.05 eV Å. The fit gives about 0.035, which is too small to be resolved here.", "Spins at the conduction edge: the band's two branches lie within 1 meV of each other. Near the zone-boundary point k = (0, 1, 0) they have no splitting that is linear in k, or one with a coefficient under 0.05 eV Å. The fit gives about 0.005, which is too small to be resolved here."]}, "run_times": {"this_property": ["r²SCAN single point, 2 runs (10 atoms): 13 s (25 k-points) and 25 s (96 k-points) on 4 vCPUs (Intel Xeon).", "r²SCAN single point with band energies, 2 runs (10 atoms, 25 k-points): 15 s (bands at 8 k-points) and 38 s (bands at 50 k-points) on 4 vCPUs (Intel Xeon).", "r²SCAN+SOC single point with band energies (10 atoms, 25 k-points, with a search for the band edges over many further k-points): 79 s on 16 vCPUs (Intel Xeon).", "Together these used 27 vCPU-minutes."]}}